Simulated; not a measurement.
{"formula": "Cs2KMn2Br7", "space_group": "I4/mmm", "property": "relaxed structure and formation energy", "method": {"name": "r²SCAN+U+rVV10 (U = 1.7 eV on Mn)", "program": "dft", "known_error": "On oxides and halides with a U in our tests, it missed measured formation enthalpies by 0.03 eV per atom and volumes by 2% on average. Its competing phases and elements may have used any of our builds. Put on one zero, their energies agreed within 0.13 meV per atom in nine of ten, but about one magnetic run in fifty ended in another state."}, "notes": ["A learned potential took the relaxation's first steps, and DFT finished it. No distortion of lower symmetry was looked for, except any that an order of spins or orbitals brings, so the crystal may be unstable against one.", "The hull is built from a list of measured and predicted phases of these elements, in the same method. Most of those were relaxed by a learned potential and then loosely by DFT, which in a few left the potential's cell as it was.", "The energies of the metals with a U, and of O₂, F₂ and Cl₂, each have a shift that is fitted to measured formation enthalpies.", "A label such as Br1 counts that element's sites, in the structure's order.", "The formation energy is relative to bcc Cs, bcc K, Mn's fitted energy and solid Br₂.", "Our list of phases has no other structure of this formula, so none was compared.", "Its gap is called direct or indirect in the zone of the magnetic cell, which is twice as large as the crystal's primitive cell and folds its bands.", "In our tests on five chlorides and bromides, the gap in r²SCAN with a U was up to 1.5 eV too narrow.", "r²SCAN+U+rVV10 can choose the wrong magnetic order, or give one to a crystal that really has none."], "structure": {"cell": {"a": 5.341, "c": 27.936}, "sites": [["Cs", "4e", 0, 0, 0.1804], ["K", "2a", 0, 0, 0], ["Mn", "4e", 0, 0, 0.4038], ["Br", "2b", 0, 0, 0.5], ["Br", "4e", 0, 0, 0.3091], ["Br", "8g", 0, 0.5, 0.0904]], "relaxed_in": "r²SCAN+U+rVV10 (U = 1.7 eV on Mn)", "before_relaxation": {"source": "a calculated one from the Alexandria database", "space_group": "I4/mmm", "cell": {"a": 5.435, "c": 28.437}, "sites": [["Cs", "4e", 0, 0, 0.18], ["K", "2a", 0, 0, 0], ["Mn", "4e", 0, 0, 0.4046], ["Br", "2b", 0, 0, 0.5], ["Br", "4e", 0, 0, 0.3116], ["Br", "8g", 0, 0.5, 0.0904]]}}, "values": {"formation_energy_eV_per_atom": -1.656, "energy_above_hull_meV_per_atom": 43, "band_gap_eV": 3.87, "gap_is_direct": false, "least_direct_gap_eV": 4.06, "density_g_per_cm3": 4.06, "volume_Å3_per_atom": 33.2, "magnetic_order": "antiferromagnetic", "kind_of_order_is_decided_in_this_method": true, "net_moment_μB_per_formula_unit": 0.0, "dimensions_of_bonding": 3, "is_polar": false, "nearest_neighbours_Å": {"Mn–Br": 2.64, "Cs–Br": 3.6, "K–Br": 3.67}, "neighbours": {"Cs": "9 Br (1 at 3.60, 4 at 3.67 and 4 at 3.79 Å)", "K": "12 Br (8 at 3.67 and 4 at 3.78 Å) [KBr₁₂ cuboctahedron]", "Mn": "6 Br (1 at 2.64, 4 at 2.68 and 1 at 2.69 Å) [MnBr₆ octahedron, angles 87 to 93°]", "Br1": "2 Mn at 2.69 Å (180° apart) and 4 K at 3.78 Å", "Br2": "1 Mn at 2.64 Å and 5 Cs (1 at 3.60 and 4 at 3.79 Å)", "Br3": "2 Mn at 2.68 Å (173° apart), 2 Cs at 3.67 Å and 2 K at 3.67 Å"}, "lowest_mixture_of_other_formulas": [{"formula": "CsMnBr3", "space_group": "P6_3/mmc", "share_of_atoms": 0.833, "formation_energy_eV_per_atom": -1.643, "structure_is_from": "the Materials Project"}, {"formula": "KBr", "space_group": "Fm-3m", "share_of_atoms": 0.167, "formation_energy_eV_per_atom": -1.979, "structure_is_from": "the Materials Project"}], "energy_above_that_mixture_meV_per_atom": 43}, "notes_on_the_results": {"notes": ["Through its 6 Br, Mn shares corners with 5 Mn (Mn–Br–Mn 173 to 180°). That count leaves out Cs and K.", "Occupations of the d shells' natural orbitals, out of 1 for each spin, with U = 1.7 eV on Mn: Mn, majority 1.00 × 3, 0.99 × 2 and minority 0.11, 0.10, 0.03 × 3."]}, "run_times": {"relaxation_and_ground_state": ["The learned potential PET-OMat, first guess at the structure, which DFT may not use (12 atoms): 7 s on 4 vCPUs (AMD EPYC).", "r²SCAN+U+rVV10 single point, 7 runs (spin-polarised): from 14 s (12 atoms, 25 k-points, light settings) to 35 s (24 atoms, 16 k-points, light settings) on 4 vCPUs (Intel Xeon), summing to 2.6 min.", "r²SCAN+U+rVV10 single point, 4 runs (24 atoms, spin-polarised, light settings): from 11 s (16 k-points) to 24 s (32 k-points) on 16 vCPUs (Intel Xeon), summing to 68 s.", "r²SCAN+U+rVV10 relaxation, 3 runs (spin-polarised): from 11 s (12 atoms, 25 k-points, 5 steps) to 18 s (24 atoms, 48 k-points, 4 steps) on 16 vCPUs, summing to 40 s.", "r²SCAN+U+rVV10 single point with band energies, 3 runs (24 atoms, 48 k-points, spin-polarised): from 11 s (bands at 11 k-points) to 48 s (bands at 28 k-points) on 16 vCPUs, summing to 84 s.", "Together these used 62 vCPU-minutes."]}}